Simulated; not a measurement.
{"formula": "Tl3InU2Se6", "space_group": "C2/m", "property": "orbital make-up of the electronic states", "method": {"name": "r²SCAN+rVV10, with Löwdin's projections of the states", "program": "our DFT code", "known_error": "In our tests on 61 crystals, our DFT code and VASP agreed within 0.05 eV on a centre and 1 point on a share nine times in ten, but another choice of orbitals often changes a share by 10 to 60% of itself, and typically moves a centre by 0.1 eV, or by 0.3 for an early metal's d and 0.7 for a metal's p."}, "notes": ["Our DFT code projects the states on free atoms' orbitals, made orthogonal by Löwdin's method, and our own script averages over energy, so counts and shares are approximate.", "A shell's centre is the mean energy of the middle 80% of its filled states, over all its element's atoms, and its marks are the means around their 10% and 90% points. Its count includes its share of the bonds, so a formally empty shell has one too.", "In reality the 5f states of U are much changed by spin–orbit coupling and by correlation, which are left out, so their figures are only a rough guide.", "Densities of states are of both spins, and are converged to about 5%, except beside narrow peaks and in dips. Those at the Fermi level are averaged over about 0.1 eV, so beside a steep edge they take in its tail.", "The rest of the states lies in shells that aren't named, such as most elements' outer s, or in no orbital, as between the atoms. Most metals' empty p shells aren't projected on, so their neighbours' counts and shares take in part of that weight.", "The d shell of U is wide enough to take in part of the neighbours' states, so its weight in the filled states and at the Fermi level can be too high.", "These states are calculated without spin–orbit coupling, which would split In 5p, Se 4p and Tl 6p.", "The remaining notes are on the crystal's structure and ground state.", "A partly filled 5f shell has several states in r²SCAN, and a calculation can end in one that is up to 0.1 eV per atom above the lowest, with another gap and another ranking of the magnetic orders.", "The ground state's moments on uranium are the spins alone, without the orbital moments that spin–orbit coupling brings. The real moments on uranium, and their order, may be quite different, or they may vanish.", "r²SCAN puts the filled 5f levels of uranium too high and the empty ones too low, which can close a gap.", "r²SCAN+rVV10 can give a metal moments that are too large, or that the real one lacks, and can choose the wrong order."], "caution": "The crystal's structure or ground state is in some doubt; see the notes after the results.", "structure": {"cell": {"a": 19.61, "b": 4.112, "c": 9.156, "beta": 109.36}, "sites": [["Tl", "2a", 0, 0, 0], ["Tl", "4i", 0.3356, 0, 0.6618], ["In", "2c", 0, 0, 0.5], ["U", "4i", 0.3337, 0, 0.1652], ["Se", "4i", 0.1577, 0, 0.6077], ["Se", "4i", 0.1748, 0, 0.0641], ["Se", "4i", 0.4908, 0, 0.2786]], "relaxed_in": "r²SCAN+rVV10", "starting_structure": "a calculated one from the Alexandria database"}, "values": {"filled_shells": {"Tl 6s": {"electrons_per_atom": 1.9, "centre_eV": -5.52, "lower_mark_eV": -7.0, "upper_mark_eV": -2.1}, "Tl 6p": {"electrons_per_atom": 0.9, "centre_eV": null, "lower_mark_eV": null, "upper_mark_eV": -2.0}, "In 5s": {"electrons_per_atom": 1.2, "centre_eV": -5.38, "lower_mark_eV": -9.7, "upper_mark_eV": -0.3}, "In 5p": {"electrons_per_atom": 1.4, "centre_eV": null, "lower_mark_eV": null, "upper_mark_eV": -2.8}, "U 6d": {"electrons_per_atom": 2.2, "centre_eV": null, "lower_mark_eV": null, "upper_mark_eV": -1.5}, "U 5f": {"electrons_per_atom": 3.0, "centre_eV": -0.69, "lower_mark_eV": -2.6, "upper_mark_eV": -0.2}, "Se 4p": {"electrons_per_atom": 4.4, "centre_eV": -3.28, "lower_mark_eV": -5.4, "upper_mark_eV": -2.1}}, "states_at_the_fermi_level_per_eV_per_atom": 0.28, "mean_states_per_eV_per_atom_in_ranges_from_the_fermi_level": {"−1.5 to 0 eV": 0.35, "−0.3 to 0 eV": 0.46, "0 to 0.3 eV": 0.29, "0 to 1.5 eV": 0.64}, "shares_at_the_fermi_level_percent": {"U 5f": 43, "Se 4p": 15, "U 6d": 15, "In 5s": 14, "Tl 6p": 8, "the rest": 3}, "states_at_the_fermi_level_per_eV_per_atom_of_its_element": {"Tl 6s": 0.005, "Tl 6p": 0.089, "In 5s": 0.48, "In 5p": 0.017, "U 6d": 0.25, "U 5f": 0.73, "Se 4p": 0.086}}, "ground_state": {"method": "r²SCAN+rVV10", "program": "our DFT code", "energy_above_hull_meV_per_atom": 36, "magnetic_order": "antiferromagnetic", "kind_of_order_is_decided_in_this_method": false}, "notes_on_the_results": {"notes": ["Part of Tl 6p lies far down, among the s bands, which pull its lower mark down to −13.4 eV, and can pull its centre too, which comes out at −5.05 eV, so neither is given as a value.", "Part of In 5p lies far down, among the s bands, which pull its lower mark down to −13.6 eV, and can pull its centre too, which comes out at −6.03 eV, so neither is given as a value.", "Part of U 6d lies far down, among the s bands, which pull its lower mark down to −13.3 eV, and can pull its centre too, which comes out at −4.65 eV, so neither is given as a value.", "Energies are from the Fermi level, and states are counted down to −12 eV, or −17 for Tl 6s, Tl 6p, In 5s, In 5p, U 6d and Se 4p. A shell may have gaps between its marks, so its centre is a mean and needn't be a level. Weight in a distant band can pull a mark far out, and the centre too.", "Within 1.5 eV of the Fermi level the density of states, per eV and atom and averaged over about 0.1 eV, is highest (1.46) at +1.20 eV. Unaveraged, it is under 0.002, as in a gap or a very light band, from about −1.12 to −0.67 eV.", "The remaining notes are on the crystal's structure and ground state.", "The crystal's relaxation moved far from the starting structure.", "The magnetic order is undecided, since the lowest states are too close to rank with confidence."]}, "run_times": {"this_property": ["Our DFT code, r²SCAN+rVV10 single point with density of states (24 atoms, 108 k-points, 512-point k-mesh for the density of states, spin-polarised): 48 min on 32 vCPUs (Intel Xeon)."]}}